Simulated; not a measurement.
{"series": "Ions by the loss of SMe2 from MH2(SMe2), in the gas", "what_changes": "the central atom, M", "about": "These values are gathered from the members' own records, and the series may have further members that aren't given here. A pair of members is compared in the methods that have both. The methods disagree on it if two put it in opposite orders, each by more than any stated margin, and it's otherwise too close to tell if one is within that margin. Signs are counted likewise. A percentage is null where the mean size is within the margin. Agreement between methods doesn't show that they're right.", "quantities": [{"quantity": "the threshold at 0 K of dissociative ionisation, in eV", "methods_and_checks": ["A threshold is the least energy that an electron has to bring for the parts at rest, with no barrier or resonance calculated, and a negative one means that the step gives out energy. Single points in PySCF, in a triple-zeta basis with diffuse functions (quadruple zeta for CCSD(T)), on ωB97X-D3(BJ) structures, with a shared spin–orbit shift and, unless the value is vertical, zero-point energy. A member may never have been made. Each ion has the lowest form that any start reached. Other isomers weren't searched for, and may lie lower. The check that follows covers only the members that are marked as within it. On 16 measured thresholds of dissociative ionisation (of halomethanes, three hydrides and three carbonyls), ωB97M-V is off by a mean of 0.25 eV (2.1%), which passes the limit of 3% that was set beforehand, as do its trends."], "members": [{"member": "e⁻ + SiH2(SMe2) → SiH2⁺ + Me2S + 2 e⁻", "ωB97M-V": 10.13, "PBE0-D3(BJ)": 10.25, "r²SCAN-D4": 10.22, "B2GP-PLYP-D3(BJ)": 10.05, "CCSD(T)": 10.19}, {"member": "e⁻ + GeH2(SMe2) → GeH2⁺ (as loosely held pieces) + Me2S + 2 e⁻", "note": "GeH2⁺ has 2 stretched or broken Ge–H bonds (2.19 Å) and 1 new H–H contact at a bonding distance (0.77 Å). Without the long bonds, its pieces are Ge (Hirshfeld charge +0.82) and H2 (Hirshfeld charge +0.18). So this value isn't comparable with an intact ion's.", "ωB97M-V": 9.67, "PBE0-D3(BJ)": 9.9, "r²SCAN-D4": 10.06, "B2GP-PLYP-D3(BJ)": 9.77, "CCSD(T)": 9.84}], "agreement": {"margin": 0.05, "all methods": {"on_each_member's_sign": {"agree": 2, "disagree": 0}, "on_each_pair's_order": {"agree": 1, "disagree": 0}}, "PBE0-D3(BJ) against ωB97M-V": {"on_each_member's_sign": {"agree": 2, "disagree": 0}, "on_each_pair's_order": {"agree": 1, "disagree": 0}, "mean_difference": 0.175, "mean_absolute_difference_as_percent_of_the_mean_size": 1.8, "mean_absolute_difference_in_changes_between_members_as_percent_of_their_mean_size": 23.9}, "r²SCAN-D4 against ωB97M-V": {"on_each_member's_sign": {"agree": 2, "disagree": 0}, "on_each_pair's_order": {"agree": 1, "disagree": 0}, "mean_difference": 0.24, "mean_absolute_difference_as_percent_of_the_mean_size": 2.4, "mean_absolute_difference_in_changes_between_members_as_percent_of_their_mean_size": 65.2}, "B2GP-PLYP-D3(BJ) against ωB97M-V": {"on_each_member's_sign": {"agree": 2, "disagree": 0}, "on_each_pair's_order": {"agree": 1, "disagree": 0}, "mean_difference": 0.01, "mean_absolute_difference_as_percent_of_the_mean_size": 0.9, "mean_absolute_difference_in_changes_between_members_as_percent_of_their_mean_size": 39.1}, "CCSD(T) against ωB97M-V": {"on_each_member's_sign": {"agree": 2, "disagree": 0}, "on_each_pair's_order": {"agree": 1, "disagree": 0}, "mean_difference": 0.115, "mean_absolute_difference_as_percent_of_the_mean_size": 1.2, "mean_absolute_difference_in_changes_between_members_as_percent_of_their_mean_size": 23.9}}}, {"quantity": "the threshold at 0 K of dissociative attachment, with the electron on what remains, in eV", "methods_and_checks": ["A threshold is the least energy that an electron has to bring for the parts at rest, with no barrier or resonance calculated, and a negative one means that the step gives out energy. Single points in PySCF, in a triple-zeta basis with diffuse functions (quadruple zeta for CCSD(T)), on ωB97X-D3(BJ) structures, with a shared spin–orbit shift and, unless the value is vertical, zero-point energy. A member may never have been made. Each ion has the lowest form that any start reached. Other isomers weren't searched for, and may lie lower. Thresholds of attachment aren't checked against measurements."], "members": [{"member": "e⁻ + SiH2(SMe2) → SiH2⁻ + Me2S", "ωB97M-V": 0.11, "PBE0-D3(BJ)": 0.07, "r²SCAN-D4": -0.03, "B2GP-PLYP-D3(BJ)": 0.12, "CCSD(T)": 0.01}, {"member": "e⁻ + GeH2(SMe2) → GeH2⁻ + Me2S", "ωB97M-V": -0.08, "PBE0-D3(BJ)": -0.06, "r²SCAN-D4": -0.14, "B2GP-PLYP-D3(BJ)": 0.01, "CCSD(T)": -0.11}], "agreement": {"margin": 0.05, "all methods": {"on_each_member's_sign": {"agree": 0, "disagree": 0, "too_close_to_tell": 2}, "on_each_pair's_order": {"agree": 1, "disagree": 0}}, "PBE0-D3(BJ) against ωB97M-V": {"on_each_member's_sign": {"agree": 2, "disagree": 0}, "on_each_pair's_order": {"agree": 1, "disagree": 0}, "mean_difference": -0.01, "mean_absolute_difference_as_percent_of_the_mean_size": 31.6, "mean_absolute_difference_in_changes_between_members_as_percent_of_their_mean_size": 31.6}, "r²SCAN-D4 against ωB97M-V": {"on_each_member's_sign": {"agree": 1, "disagree": 0, "too_close_to_tell": 1}, "on_each_pair's_order": {"agree": 1, "disagree": 0}, "mean_difference": -0.1, "mean_absolute_difference_as_percent_of_the_mean_size": 105.3, "mean_absolute_difference_in_changes_between_members_as_percent_of_their_mean_size": 42.1}, "B2GP-PLYP-D3(BJ) against ωB97M-V": {"on_each_member's_sign": {"agree": 1, "disagree": 0, "too_close_to_tell": 1}, "on_each_pair's_order": {"agree": 1, "disagree": 0}, "mean_difference": 0.05, "mean_absolute_difference_as_percent_of_the_mean_size": 52.6, "mean_absolute_difference_in_changes_between_members_as_percent_of_their_mean_size": 42.1}, "CCSD(T) against ωB97M-V": {"on_each_member's_sign": {"agree": 1, "disagree": 0, "too_close_to_tell": 1}, "on_each_pair's_order": {"agree": 1, "disagree": 0}, "mean_difference": -0.065, "mean_absolute_difference_as_percent_of_the_mean_size": 68.4, "mean_absolute_difference_in_changes_between_members_as_percent_of_their_mean_size": 36.8}}}]}